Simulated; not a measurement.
{"formula": "TiVO4", "space_group": "Cm", "property": "surface energy and band edges", "of": {"face": "(1 0 0)", "terminations": ["O, with Ti at 0.50 Å beneath it as cut", "O, with V at 0.38 Å, O at 0.75 Å and O at 2.28 Å beneath it as cut"]}, "method": {"name": "r²SCAN+U (U = 1.4 eV on Ti and 1 eV on V) on a slab", "program": "dft"}, "notes": ["The cut breaks 7.1 Ti–O (2.14 Å) and 7.1 V–O (2.02 Å) bonds per nm², for the two new faces together.", "The slab's two sides differ, so its energy and stress are their means, and any pair of numbers is in the order of the terminations.", "With a U, the d or f electrons at a face may have several states, and no other was sought.", "The slab is bare and stoichiometric. A learned potential (PET-OMat) chose its cut.", "The remaining notes are on the crystal's structure and ground state.", "r²SCAN+U can choose the wrong magnetic order, or give one to a crystal that really has none.", "A U can give moments to a compound with one d electron that really has none, as it does the metal SrVO₃, and VO₂, whose ions really pair."], "caution": "Some of these results are doubtful; see the notes after them.", "structure": {"cell": {"a": 10.226, "b": 3.829, "c": 3.694, "beta": 110.49}, "sites": [["Ti", "2a", 0, 0, 0], ["V", "2a", 0.263, 0, 0.7097], ["O", "2a", 0.0526, 0, 0.5463], ["O", "2a", 0.223, 0, 0.214], ["O", "2a", 0.4612, 0, 0.9515], ["O", "2a", 0.8012, 0, 0.7953]], "relaxed_in": "r²SCAN+U (U = 1.4 eV on Ti and 1 eV on V)", "starting_structure": "a calculated one from the Materials Project", "slab": {"atoms": 30, "thickness_A": 23.9, "surface_cell": {"a": 3.69, "b": 3.83, "gamma": 90.0}}}, "values": {"mean_surface_energy_J_per_m2": null, "ionisation_energy_eV": null, "electron_affinity_eV": null}, "ground_state": {"method": "r²SCAN+U", "program": "dft", "energy_above_hull_meV_per_atom": 28, "magnetic_order": "ferromagnetic"}, "notes_on_the_results": {"notes": ["Those differ slightly, which adds to the error of any difference between the runs, and can by itself fail a check.", "As cut, the slab has an electric field inside, from a polar cut or from charge that passes between its sides, and it wasn't relaxed. Another termination of this face needn't have one. Such a field tilts a slab's levels, and makes its energy depend on its thickness. So its figures are unreliable, and none is given as a value.", "The remaining notes are on the crystal's structure and ground state.", "Another structure of this formula, one from Alexandria in space group C2/m, lies 23 meV per atom below the crystal."], "on_the_method": {"known_error": "None applies, since it gives no value."}}, "run_times": {"this_property": ["The learned potential PET-OMat, first guess at the structure, which DFT may not use (6 atoms): 11 s on 4 vCPUs (AMD EPYC).", "The learned potential PET-OMat, screening and relaxations of candidate slabs, 6 runs (at most 96 atoms): from 35 s (1 face) to 3.5 min (13 faces) on 16 vCPUs, summing to 7.9 min.", "r²SCAN+U single point, 21 runs (spin-polarised): from 11 s (6 atoms, 456 k-points) to 11 min (36 atoms, 225 k-points, cell with vacuum) on 16 vCPUs, summing to 56 min.", "r²SCAN+U single point, 5 runs (6 atoms, spin-polarised): from 22 s (8×8×8 k-mesh) to 32 s (480 k-points) on 4 vCPUs (AMD EPYC), summing to 2.2 min.", "r²SCAN+U single point (36 atoms, 64 k-points, spin-polarised, cell with vacuum): 12 min on 16 vCPUs (AMD EPYC).", "r²SCAN+U single point (36 atoms, 225 k-points, spin-polarised, cell with vacuum): 21 min on 32 vCPUs (AMD EPYC).", "r²SCAN+U relaxation in a fixed cell, 12 runs (spin-polarised): from 23 s (6 atoms, 432 k-points, 6 steps) to 7.9 min (36 atoms, 70 k-points, cell with vacuum, 11 steps) on 16 vCPUs (AMD EPYC), summing to 35 min.", "HSE06 single point with band energies (6 atoms, 108 k-points, bands at 5 k-points, spin-polarised): 19 s on 16 vCPUs (AMD EPYC).", "r²SCAN+U single point with band energies, 2 runs (6 atoms, bands at 1 k-point, spin-polarised): 10 s (108 k-points) and 15 s (256 k-points) on 4 vCPUs (AMD EPYC).", "r²SCAN+U single point with band energies (54 atoms, 24 k-points, bands at 26 k-points, spin-polarised, cell with vacuum): 2.5 min on 16 vCPUs (AMD EPYC).", "HSE06 single point, 2 runs (spin-polarised, cell with vacuum): 26 min (24 atoms, 24 k-points) and 43 min (36 atoms, 10 k-points) on 16 vCPUs (AMD EPYC).", "Together these used 60 vCPU-hours.", "These runs were for 6 cuts of its faces together."]}}